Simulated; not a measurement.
{"formula": "CsGdZnTeSe2", "space_group": "Cmcm", "property": "altermagnetism and spin splitting", "method": {"name": "r²SCAN+rVV10", "program": "dft", "known_error": "Its classing of a given order agreed with a second analysis for all 137 antiferromagnets in our tests, so it is as sure as the calculated order and structure."}, "notes": ["The values leave out spin–orbit coupling.", "The remaining notes are on the crystal's structure and ground state.", "The gap in r²SCAN+rVV10 is typically 20 to 30% too narrow, by our tests.", "With spin–orbit coupling a gap in r²SCAN+rVV10 is usually too narrow, so it needn't be nearer the real one than the gap without.", "r²SCAN+rVV10 can choose the wrong magnetic order, or give one to a crystal that really has none."], "caution": "The crystal's structure or ground state is in some doubt; see the notes after the results.", "values": {"is_altermagnet": false, "largest_spin_moment_within_a_sphere_μB": 6.99, "best_other_order_less_best_altermagnet_meV_per_magnetic_atom": -1.5}, "structure": {"cell": {"a": 4.238, "b": 16.511, "c": 11.43}, "sites": [["Cs", "4c", 0, 0.238, 0.25], ["Gd", "4a", 0, 0, 0], ["Zn", "4c", 0, 0.5303, 0.25], ["Te", "4c", 0, 0.9279, 0.25], ["Se", "8f", 0, 0.3905, 0.5697]], "relaxed_in": "r²SCAN+rVV10", "starting_structure": "a calculated one from the Open Quantum Materials Database"}, "ground_state": {"method": "r²SCAN+rVV10", "program": "dft", "energy_above_hull_meV_per_atom": 18, "magnetic_order": "antiferromagnetic"}, "notes_on_the_results": {"notes": ["In the calculated order, spins are opposed in all of the Gd–Gd pairs at 4.24 Å and in all at 5.71 Å. The real crystal's pattern can be another.", "It isn't an altermagnet, since a translation takes one spin's atoms to the other's, which makes the two spins' bands the same at every k-point. Of the orders that were searched, the best altermagnet lies 1.5 meV per Gd higher. That compares the best order of each sort on the structure and k-points of the search's rougher runs, and so leaves out what each gains by relaxing.", "The remaining notes are on the crystal's structure and ground state.", "The ground state's band edges weren't searched for again with spin–orbit coupling, so its gap with that may be too wide."]}}